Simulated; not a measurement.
{"formula": "La2Mg3Ag2", "space_group": "C2/m", "property": "electric field gradients and quadrupole couplings", "method": {"name": "r²SCAN", "program": "dft", "known_error": "In our tests on 74 crystals, none a known magnet or with a U, 83 quadrupole couplings lay typically 10% from the measured ones, but small ones can be far off, and in four salts with nearly degenerate d orbitals Fe's Mössbauer splittings were mostly 1.6 to 3 times too large."}, "notes": ["The gradients are for atoms at rest. Vzz is the tensor's principal value of largest size. A coupling is the size of eQVzz/h, for the isotope's tabulated quadrupole moment Q (Stone, IAEA, INDC(NDS)-0833, 2021). A site's number counts its element's sites in the structure's order.", "The gradients are those of the magnetic state, whose order, uneven filling of the orbitals or slight distortion can give a site a gradient or an asymmetry that the structure's symmetry forbids. Where it makes a site's atoms differ, the largest is given. An NQR line leaves out the hyperfine field of that order, which would split it."], "caution": "Some of these results are doubtful; see the notes after them.", "structure": {"cell": {"a": 10.635, "b": 4.729, "c": 7.81, "beta": 113.49}, "sites": [["La", "4i", 0.3617, 0, 0.2199], ["Mg", "2a", 0, 0, 0], ["Mg", "4i", 0.1307, 0, 0.4358], ["Ag", "4i", 0.3509, 0, 0.7887]], "relaxed_in": "r²SCAN", "starting_structure": "a calculated one from the Alexandria database"}, "values": {"sites": {"La": {"Vzz_1e21_V_per_m2": 4.13, "asymmetry": 0.43, "Vzz_axis": "at 72° to its shortest bond (to Ag)", "isotope": "139La", "quadrupole_coupling_size_MHz": 20.6, "highest_NQR_line_MHz": 4.33}, "Mg1": {"Vzz_1e21_V_per_m2": 1.45, "asymmetry": 0.02, "isotope": "25Mg", "quadrupole_coupling_size_MHz": 6.99, "highest_NQR_line_MHz": 2.1}, "Mg2": {"Vzz_1e21_V_per_m2": -0.42, "asymmetry": 0.91, "isotope": "25Mg", "quadrupole_coupling_size_MHz": 2.04, "highest_NQR_line_MHz": 0.547}, "Ag": {"Vzz_1e21_V_per_m2": 10.7, "asymmetry": 0.22}}}, "ground_state": {"method": "r²SCAN", "program": "dft", "energy_above_hull_meV_per_atom": 10, "magnetic_order": "ferromagnetic", "kind_of_order_is_decided_in_this_method": false}, "notes_on_the_results": {"notes": ["At Mg1, Mg2 and Ag, a coarser mesh of k-points may change the gradient by up to a quarter, or by 0.04 × 10²¹ V/m² where it is small.", "Where the asymmetry is near 1, Vzz's sign and axis say little.", "The remaining notes are on the crystal's structure and ground state.", "The magnetic order is undecided, since a rougher run with opposed spins, which are slight within the atomic spheres, ended near or below parallel spins and wasn't followed up. DFT often gives a metal weak moments that the real one lacks, so this one's may not be real."]}, "run_times": {"this_property": ["r²SCAN single point with electric field gradients, 2 runs (7 atoms, spin-polarised): 61 s (1,176 k-points) and 2.3 min (2,304 k-points) on 16 vCPUs (AMD EPYC)."]}}